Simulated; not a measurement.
{"formula": "ZrTiS6", "space_group": "Pm", "property": "relaxed structure and formation energy", "method": {"name": "r²SCAN+rVV10", "program": "dft", "known_error": "On layered crystals in our tests, it missed measured formation enthalpies by 0.08 eV per atom and volumes by 1.9% on average. Its competing phases and elements may have used any of our builds. Put on one zero, their energies agreed within 0.13 meV per atom in nine of ten, but about one magnetic run in fifty ended in another state."}, "notes": ["A learned potential took the relaxation's first steps, and DFT finished it. No distortion of lower symmetry was looked for, except any that an order of spins or orbitals brings, so the crystal may be unstable against one.", "The hull is built from a list of measured and predicted phases of these elements, in the same method. Most of those were relaxed by a learned potential and then loosely by DFT, which in a few left the potential's cell as it was.", "In our tests the cohesive energies of 22 transition metals missed by 0.4 eV per atom on average, and a compound carries its elements' errors in proportion.", "A label such as S1 counts that element's sites, in the structure's order.", "The formation energy is relative to ω-Zr (lower in r²SCAN+rVV10 than its usual form), ω-Ti (lower in r²SCAN+rVV10 than its usual form) and orthorhombic S₈.", "Our list of phases has no other structure of this formula, so none was compared.", "The relaxed crystal is itself among the listed phases, one from the Materials Project."], "caution": "Some of these results are doubtful; see the notes after them.", "values": {"formation_energy_eV_per_atom": -1.283, "energy_above_hull_meV_per_atom": 17, "cohesive_energy_eV_per_atom": 4.95, "band_gap_eV": 0.87, "gap_is_direct": false, "least_direct_gap_eV": 0.88, "density_g_per_cm3": 3.48, "volume_Å3_per_atom": 19.79, "magnetic_order": "none", "dimensions_of_bonding": 2, "is_polar": true, "nearest_neighbours_Å": {"S–S": 2.03, "Ti–S": 2.49, "Zr–S": 2.57}, "neighbours": {"Zr": "8 S at 2.57 to 2.71 Å", "Ti": "8 S at 2.49 to 2.68 Å", "S1 and S3": "1 S at 2.03 Å and 2 Ti at 2.51 Å", "S2": "2 Ti at 2.49 Å and 2 Zr at 2.71 Å", "S4 and S5": "1 S at 2.07 Å and 2 Zr at 2.59 to 2.60 Å", "S6": "2 Zr at 2.57 Å and 2 Ti at 2.67 and 2.68 Å"}, "shortest_distances_of_other_pairs_Å": {"Zr–Zr": 3.52, "Ti–Ti": 3.52}, "lowest_mixture_of_other_formulas": [{"formula": "TiS3", "space_group": "P2_1/m", "share_of_atoms": 0.5, "formation_energy_eV_per_atom": -1.161, "structure_is_from": "the Materials Project"}, {"formula": "ZrS3", "space_group": "P2_1/m", "share_of_atoms": 0.5, "formation_energy_eV_per_atom": -1.439, "structure_is_from": "the Materials Project"}], "energy_above_that_mixture_meV_per_atom": 17}, "structure": {"cell": {"a": 5.079, "b": 3.523, "c": 8.921, "beta": 97.37}, "sites": [["Zr", "1a", 0, 0, 0], ["Ti", "1b", 0.4313, 0.5, 0.6927], ["S", "1a", 0.1923, 0, 0.528], ["S", "1a", 0.476, 0, 0.8923], ["S", "1a", 0.5917, 0, 0.5251], ["S", "1b", 0.248, 0.5, 0.1791], ["S", "1b", 0.8409, 0.5, 0.1833], ["S", "1b", 0.9517, 0.5, 0.7878]], "relaxed_in": "r²SCAN+rVV10", "before_relaxation": {"source": "a calculated one from the Materials Project", "space_group": "Pm", "cell": {"a": 5.12, "b": 3.536, "c": 9.114, "beta": 96.54}, "sites": [["Zr", "1a", 0, 0, 0], ["Ti", "1b", 0.4403, 0.5, 0.7001], ["S", "1a", 0.2092, 0, 0.5373], ["S", "1a", 0.479, 0, 0.8947], ["S", "1a", 0.6041, 0, 0.5364], ["S", "1b", 0.2395, 0.5, 0.1761], ["S", "1b", 0.8374, 0.5, 0.1789], ["S", "1b", 0.9581, 0.5, 0.7931]]}}, "notes_on_the_results": {"notes": ["Through its 8 S, Zr shares faces with 2 Zr, edges with 4 Ti, and corners with 2 Zr. Through its 8 S, Ti shares faces with 2 Ti, edges with 4 Zr, and corners with 2 Ti.", "The strongest bonds, judged by their lengths, form layers, and the shortest contact between those is S–S at 3.62 Å.", "No moments survive from a start with parallel spins.", "The band gap is indirect, from Γ to the zone-boundary point k = (0, 0, 0.5). The least direct gap lies at the zone-boundary point k = (0, 0, 0.5). Here k is in the reciprocal axes of the conventional cell.", "At its size, the gap in r²SCAN+rVV10 is typically 20 to 40% too narrow, by our tests, and can be under half the real one."]}, "run_times": {"relaxation_and_ground_state": ["r²SCAN+rVV10 single point, 2 runs (8 atoms): 13 s (60 k-points, spin-polarised) and 13 s (288 k-points) on 4 vCPUs (Intel Xeon 6975P-C).", "r²SCAN+rVV10 relaxation, 2 runs (8 atoms): 27 s (120 k-points, 8 steps) and 34 s (252 k-points, 2 steps) on 4 vCPUs (Intel Xeon).", "r²SCAN+rVV10 single point with band energies (8 atoms, 150 k-points, bands at 227 k-points): 10 s on 16 vCPUs (Intel Xeon).", "r²SCAN+rVV10 single point with band energies (8 atoms, 150 k-points, bands at 42 k-points): 15 s on 4 vCPUs (AMD EPYC).", "Together these used 9.5 vCPU-minutes."]}}